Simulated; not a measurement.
{"formula": "Y2Zn17", "space_group": "R-3m", "property": "optical response and colour of a metal", "method": {"name": "r²SCAN", "program": "dft", "known_error": "In our tests on 21 metals, its reflectance near 633 nm missed the measured one by 4 percentage points in the median, but by 19 to 28 in copper, TiN and AuAl₂, and in an earlier test by 38 in VN."}, "notes": ["The spectrum is that of independent particles, without local fields or spin–orbit coupling. The free electrons' damping isn't calculated, but taken as 0.1 eV. The transitions between bands are smeared by 0.1 eV, and their lifetimes, which would smooth peaks and dips, are left out.", "A reflectance is a flat surface's at normal incidence, and the colour is that of its mirror reflection in daylight. They and ε are means over polarisations. The film is free-standing and has that mean ε, and the sunlight is AM1.5G. The sphere is far smaller than the wavelength, and a value for a range is a mean over photon energy. The dip is the lowest clear local minimum from 390 to 750 nm, and its place is only rough.", "The lowest plasmon is taken as the first energy at which ε₁ rises through zero with an ε₂ under 2, or under 5 if that zero is sharp. The strongest peak of energy loss can lie far higher. Over 8 eV ε₁ often grazes zero, so the plasmon can be many eV wide, and another zero could have counted. Its energy hasn't been tested against measurement."], "values": {"unscreened_plasma_energy_of_free_electrons_eV": 4.45, "least_unscreened_plasma_energy_over_polarisations_eV": 4.37, "polarisation_of_plasmon_and_onset": "none, as they are those of the mean ε", "lowest_plasmon_eV": 12.74, "interband_onset_eV": null, "reflectance_percent": {"450 nm": 67, "550 nm": 59, "633 nm": 59, "650 nm": 59}, "permittivity_at_633_nm": {"ε1": 0.75, "ε2": 29}, "dip_in_reflectance": {"wavelength_nm": 610, "reflectance_percent": 58}, "interband_ε2": {"0.5 eV": 92, "0.75 eV": 65, "1 eV": 42, "1.25 eV": 29, "1.5 eV": 28, "2 eV": 28, "3 eV": 22, "5 eV": 5.3}, "colour_CIELAB": {"L*": 82, "a*": 1, "b*": -6, "C*": 6}, "sunlight_absorbed_by_an_opaque_piece_percent": 35, "daylight_through_a_10_nm_film_percent": 14, "width_of_hyperbolic_range_eV": 0.0, "absorption_of_a_small_sphere_in_water_um2_per_um3": {"400 to 700 nm": 8.7, "700 to 1350 nm": 4.4}, "mean_interband_ε2_from_800_to_2500_nm": 48}, "structure": {"cell": {"a": 8.854, "c": 12.968}, "sites": [["Y", "6c", 0, 0, 0.3355], ["Zn", "6c", 0, 0, 0.0992], ["Zn", "9d", 0.5, 0, 0.5], ["Zn", "18f", 0.2955, 0, 0], ["Zn", "18h", 0.1626, 0.8374, 0.4866]], "relaxed_in": "r²SCAN", "starting_structure": "a measured one from the Crystallography Open Database"}, "ground_state": {"method": "r²SCAN", "program": "dft", "energy_above_hull_meV_per_atom": 0, "magnetic_order": "none"}, "notes_on_the_results": {"notes": ["The free electrons' plasma energy is 4.45 eV (4.4 across c and 4.6 along c). The mean ε₁ first rises through zero at 1.45 eV, but with an ε₂ of 28 that is too damped to count as a plasmon. The lowest zero that is sharp, or has little loss, is the plasmon at 12.74 eV.", "The mean ε₂ of the transitions between bands is already over 1 at 0.3 eV, the lowest energy that is looked at, so no onset is given. A clear window, in which it stays under 1 just above the plasmon, is looked for only where the plasmon lies under 5 eV.", "At 633 nm, depending on the polarisation, it reflects 60% across c and 56% along c, a contrast of 4 points.", "The absorption of a small sphere of it in water has no strong, clear peak between 0.5 and 5 eV, but rises to 62 μm² per μm³ by 5 eV. The sphere's plasmon needs ε₁ near −3.5 and a small ε₂.", "From 1.41 eV to 1.94 eV, ε₁ is negative for one polarisation and positive for another, and that is the widest of several such stretches. But to count as hyperbolic it has to be larger in size than ε₂ in both, and no such range is 0.05 eV wide. Within that stretch it comes nearest at 1.80 eV, where ε is 3.3 + 33i across c and −2.8 + 28i along c."]}, "run_times": {"this_property": ["r²SCAN single point with independent-particle optics (19 atoms, 200 k-points, 99 empty bands): 25 min on 4 vCPUs (AMD EPYC)."]}}